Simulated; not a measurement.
{"fragment": "Ti(N(CH3)2)4", "formula": "TiC8H24N4", "covered_by": "Ti*, 32 in the cell, or 17.6 a nm²", "face": "C54-TiSi₂(111)", "about": "Part of a network of reactions for the thermal atomic layer deposition of TiSi2 on itself. The slab was cut from the crystal at rev-vdW-DF2's lattice (a = 4.805, b = 8.267, c = 8.541 Å), and is 6.9 Å thick, with its lowest 42% of atoms held and Si outermost. In rev-vdW-DF2 it had the lowest surface energy of 26 endings of 9 low-index faces that aren't polar, each in its smallest cell, at chemical potentials midway between those of the film's equilibria with its two neighbouring solids. In rev-vdW-DF2's tests of this slab with Cl, CO and an adatom, a finer k-mesh than the energies' moved an energy of adsorption by up to 0.01 eV (1.1%), a wider cell (where the site was the same) by 0.006 eV (0.5%), and more held layers by 0.04 eV (3.5%), where the percentages are of those energies' mean size. The film is taken to be this form of the crystal, though it may grow in another, or be amorphous.", "method": "Plane-wave PAW DFT in our DFT code. rev-vdW-DF2 made the structures and vibrations, from starts that learned potentials proposed, and r²SCAN+rVV10, optB88-vdW and RPBE are single points on those structures. optB88-vdW is close kin to rev-vdW-DF2, so their agreement shows little. RPBE has no dispersion, so it binds large fragments too weakly, to the slab and to each other. A star marks what is adsorbed. Energies are electronic, with no zero-point energy unless they say so. PET-MAD ran with D3 dispersion. The slab is Ti32Si64, with its lowest 40 atoms held, in a cell of 1.82 nm² by 30 Å, with a dipole correction. Its k-mesh is 2×2 shifted for structures and 2×2 shifted for energies, which are extrapolated from a Gaussian smearing of 0.2 eV. Each energy had a search for lower electronic states. rev-vdW-DF2's also tested for a magnet, and the other methods have spin only where it found one. In a bond or a structure the slab's atoms are marked (s) and the layer's (l), and z is from the slab's highest atom under the layer alone. Atoms count as bonded within 1.22 times the sum of their covalent radii plus 0.1 Å, and hollows of different stacking aren't told apart. Wavenumbers are with the slab held still, so by the reduced mass the stretch of a bond to one of its atoms is too low, by up to about half where that atom is much the lighter. The layer is held still too, so the stretch of a heavy atom's bond to one of its light atoms can be several times too low. The layer serves as the surface. Its atoms stay near their places in the lowest arrangement found in which all touch the slab, and none of the slab's moves by over about 1.8 Å. Each energy is taken against that layer alone. Whatever the equation names is added to the whole layer. Whether such a layer would form, or last at a process's temperature, isn't tested here.", "the_layer_alone_in_rev-vdW-DF2": {"copies_by_their_bonds": {"Ti to 3 Si and 1 Ti": 8, "Ti to 1 Si": 8, "Ti to 2 Si": 8, "Ti to 4 Si and 2 Ti": 8}, "contacts_of_bonding_length_between_copies": {"Ti–Ti": 104}, "it_rebuilds_the_face": "It moves atoms of the slab by up to about 0.9 Å."}, "known_errors": ["Against 9 binding energies of H, O and small molecules on Ru, Rh and Ir, derived from measurements, the mean absolute error was 0.33 eV (29% of the mean size) in rev-vdW-DF2, 0.49 (43%) in r²SCAN+rVV10, 0.33 (29%) in optB88-vdW and 0.29 (25%) in RPBE. In rev-vdW-DF2, all of them were too strong. RPBE's error is mostly that of NH₃ and two alkanes, which it binds too weakly or not at all. In rev-vdW-DF2, 7 differences between them of over 0.2 eV (0.61 on average) were 25% off, and 100% had the right sign. So rev-vdW-DF2 missed our pass mark (0.2 eV and 25%, with differences under 50% off and 85% right in sign). Trends between faces are barely tested. No measured case had a halogen, a precursor or a large ligand, or was on Mo or a compound.", "In all 26 whole reactions that were checked against tabulated enthalpies (of metal halides, carbonyls and RuO₄), all four methods put the way from the gaseous precursor to the film too far uphill, by a mean 1.6 to 1.9 eV a molecule (47% to 57% of the mean size). Their spread doesn't show this error, and how it's shared among the steps is unknown.", "That check is of clean faces. Among spectators only two values were checked, water's binding among O on Ru and CO's barrier to burning among O on Rh (with 0.44 of a layer, against the measured 0.5), and the mean absolute error was 0.18 eV (20% of the mean size) in rev-vdW-DF2, 0.33 (37%) in r²SCAN+rVV10, 0.18 (21%) in optB88-vdW and 0.27 (30%) in RPBE. These are too few for a pass.", "A lower arrangement may exist. A fragment that is no step's reactant has seldom had such a start.", "Of 161 random states and tops on covered faces, a search twice as long from another seed found one lower by over 0.1 eV for 29 (18%), by 1.12 eV at most, and only a higher one for 25. It found one for 1 of the 2 that had none.", "In 14 random cases with no spin in the narrower cells, VASP's r²SCAN+rVV10 gave the saddles' heights over their two ends within 0.008 eV of this program's on average (1.0% of their mean size), and 0.04 eV at worst."], "search": "The learned potential PET-MAD relaxed 112 starts, and then 96 changes to the lowest. The starts brought the free molecule down onto the layer, and as that could bond its centre to the surface, 72 more were docked. Another learned potential relaxed the lowest again, with more starts. DFT relaxed 4 of the proposed structures.", "reaction": "Ti(N(CH3)2)4(g) → Ti(N(CH3)2)4*", "its_energy_eV": {"covered": {"rev-vdW-DF2": -3.29, "r²SCAN+rVV10": -3.59, "optB88-vdW": -3.4, "RPBE": -0.69, "range": "2.90 eV, 106% of their mean size (0.30 eV without RPBE)", "signs": "agree"}, "clean": {"rev-vdW-DF2": -1.86, "r²SCAN+rVV10": -2.03, "optB88-vdW": -1.98, "RPBE": 0.38}}, "rise_from_the_clean_face_eV": {"rev-vdW-DF2": -1.44, "r²SCAN+rVV10": -1.56, "optB88-vdW": -1.42, "RPBE": -1.07, "range": "0.49 eV, 36% of their mean size (0.14 eV without RPBE)", "signs": "agree"}, "in_rev-vdW-DF2": {"bonded": "Ti to 3 Ti; C to 1 Ti (×2); H to 1 Ti (×2); N to 1 Ti (×3)", "bonded_on_the_clean_face": "Ti to 2 Si and 1 Ti; N to 1 Si (×2)", "bonds_to_the_slab_Å": {"Ti1–Ti(l)": [2.91, 3.2, 3.37], "C2–Ti(l)": [2.48], "H4–Ti(l)": [2.1], "N6–Ti(l)": [2.12], "N15–Ti(l)": [2.19], "C16–Ti(l)": [2.55], "H17–Ti(l)": [2.15], "N33–Ti(l)": [2.1]}, "own_bonds_Å": {"C2–H4": 1.15, "Ti1–N6": 2.12, "C2–N6": 1.46, "N6–C7": 1.48, "Ti1–N15": 2.13, "C11–N15": 1.47, "N15–C16": 1.46, "Ti1–N24": 1.99, "C20–N24": 1.46, "N24–C25": 1.45, "Ti1–N33": 2.12, "C29–N33": 1.48, "N33–C34": 1.47}, "bader_charge_e": "not given, as its basins were doubtful", "work_function_eV": {"the_layer_alone": 3.52, "with_it": 2.99}, "moment_of_the_cell_μB": {"the_layer_alone": 6.02, "with_it": 1.42}, "wavenumbers_cm-1": "62 67 75 90 96 102 111 129 139 151 156 166 172 179 190 195 200 210 213 226 234 241 249 258 277 302 306 317 323 370 383 416 427 442 464 476 480 520 566 865 867 878 922 1005 1009 1017 1021 1037 1054 1056 1060 1072 1083 1093 1101 1102 1111 1114 1120 1169 1176 1187 1215 1317 1349 1351 1372 1384 1387 1396 1401 1408 1411 1416 1417 1420 1425 1429 1432 1439 1439 1444 1446 1459 1463 1504 1513 2407 2634 2675 2718 2761 2827 2838 2845 2859 2863 2883 2889 2914 2927 2931 2932 2933 2937 2947 2994 3000 3012 3014 3048", "sum_of_the_atoms_moments_without_their_signs_μB": {"about": "Some moments are opposed, so a change in the cell's moment may be one of their order.", "the_layer_alone": 6.6, "with_it": 5.2}, "structure_Å": "Ti1 0.00 0.00 4.41; C2 -1.61 -2.66 4.71; H3 -0.58 -3.02 4.64; H4 -2.19 -3.28 3.94; H5 -2.05 -2.98 5.67; N6 -1.73 -1.22 4.49; C7 -2.89 -0.69 5.25; H8 -3.12 0.34 4.93; H9 -3.80 -1.29 5.05; H10 -2.69 -0.69 6.33; C11 0.88 3.00 4.46; H12 0.53 4.06 4.41; H13 1.78 2.84 3.80; H14 1.24 2.82 5.49; N15 -0.19 2.08 4.02; C16 -1.49 2.57 4.48; H17 -2.30 1.93 4.05; H18 -1.62 3.65 4.21; H19 -1.64 2.51 5.57; C20 -0.06 -0.90 7.15; H21 -0.06 -1.79 6.51; H22 0.84 -0.96 7.79; H23 -0.93 -0.98 7.82; N24 -0.09 0.33 6.38; C25 -0.05 1.43 7.32; H26 0.88 1.42 7.93; H27 -0.90 1.37 8.03; H28 -0.11 2.41 6.83; C29 2.90 0.16 5.31; H30 2.89 1.19 4.91; H31 3.94 -0.20 5.24; H32 2.60 0.21 6.37; N33 1.99 -0.71 4.54; C34 2.23 -2.10 4.97; H35 3.26 -2.42 4.71; H36 2.09 -2.23 6.06; H37 1.54 -2.79 4.44; Ti(l) -0.17 -0.63 1.10; Ti(l) 2.16 -0.28 2.49; Ti(l) 0.24 1.94 1.88; Ti(l) -2.26 -1.74 2.51; Ti(l) -2.78 3.20 2.38"}, "notes": ["Ti(N(CH3)2)4* is bound differently on the clean face (Ti to 2 Si and 1 Ti; N to 1 Si (×2)), so the two faces' values are of unlike states."], "doubts": ["Some of these results are doubtful; see the notes after them."], "notes_on_the_results": {"doubts": ["Ti(N(CH3)2)4* had the program's warning on its electronic state: changed order.", "The layer alone has a moment in r²SCAN+rVV10 that differs from rev-vdW-DF2's by over 2 μB, so that energy may include the slab's own magnetism."]}, "run_times": ["a search for a fragment's layers with the learned potential PET-MAD (139 atoms): 6,732 s on 16 vCPUs (AMD EPYC).", "anneals by molecular dynamics, and relaxations with a learned potential, and not DFT (128 atoms): 128 s on one shared H100.", "relaxations with a learned potential, and not DFT, 2 runs (128 to 165 atoms): 1 to 58 s each on one shared H100.", "rev-vdW-DF2 relaxation of a slab in our DFT code, 8 runs (128 to 165 atoms): 596 to 2,568 s each on 16 vCPUs (AMD EPYC, Intel Xeon).", "rev-vdW-DF2 single point on a slab in our DFT code, with a search for lower electronic states, 5 runs (128 to 165 atoms): 407 to 1,943 s each on 16 vCPUs (AMD EPYC).", "a search for a fragment's poses with the learned potential PET-MAD (165 atoms): 3,560 s on 16 vCPUs (AMD EPYC).", "r²SCAN+rVV10 single point on a slab in our DFT code, with a search for lower electronic states, 2 runs (128 to 165 atoms): 966 to 3,014 s each on 16 vCPUs (AMD EPYC, Intel Xeon).", "optB88-vdW single point on a slab in our DFT code, with a search for lower electronic states, 2 runs (128 to 165 atoms): 341 to 932 s each on 16 vCPUs (AMD EPYC, Intel Xeon).", "RPBE single point on a slab in our DFT code, with a search for lower electronic states, 2 runs (128 to 165 atoms): 316 to 1,372 s each on 16 vCPUs (AMD EPYC, Intel Xeon).", "rev-vdW-DF2 force constants of an adsorbate by finite differences in our DFT code, 7 runs (165 atoms): 2,893 to 7,583 s each on 16 vCPUs (AMD EPYC, Intel Xeon)."]}